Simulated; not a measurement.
{"material": "amorphous Hf₀.₅Zr₀.₅O₁.₄₅N₀.₃₆ on Si", "family": "amorphous insulators on silicon, germanium and other cubic channels", "design": {"channel": "Si", "host": "Zr", "guest": "Hf", "share": 0.5, "nitrogen": 0.2}, "what": "one cell of amorphous Hf₀.₅Zr₀.₅O₁.₄₅N₀.₃₆", "formula": "Hf18Zr18N14O51", "method": "Quenched from the melt with the learned potential PET-MAD, which also gave the vibrations, and relaxed with its cell in r²SCAN (our DFT code). The gap with vibrations is from one snapshot, so its difference from the gap at rest is noisy. A gap is at Γ. It passes over one filled level for every 20 anions, and up to as many empty ones that are spread over fewer than ten atoms. The optical permittivity is from r²SCAN in VASP.", "check_against_measurements": {"summary": "This method failed its check, against internal photoemission from one group on 12 channels and photoemission from seven groups on silicon. Between channels, a change in the insulator's conduction edge over the channel's valence edge was 0.68 eV off (root mean square), where 0.5 was allowed and predicting no change gives 0.70. A change of insulator was 0.69 eV off for electrons, against 0.64, and 0.87 for holes, against 0.92. Without silica, both were about twice as far off as predicting no change. Against internal photoemission, the conduction edges of insulators other than silica lay 0.5 eV too low on silicon, on average, and 0.5 eV too high on germanium. Barriers for holes were 0.7 eV too high on average, and Al₂O₃'s and HfO₂'s on silicon 0.9 to 2.3 eV too high. Nine of the alloy channels weren't compared, SiGe among them. The channel's gap, which the barrier for electrons subtracts, is unchecked, as are the density, the permittivity and the bonds.", "properties": {}}, "caveats": ["By our own rule, a cell is partly crystallised if its cations' strongest Bragg peak is over half a perfect crystal's. Glassy ones have 0.15 to 0.4 of it, and some lie between.", "The hybrid's gaps of these glasses can miss those of real films by about 2 eV either way. Silica's is 9.9 eV against a measured 8.9 (Afanas'ev and Stesmans, 2000)."], "quench_ps": 14.1, "partly_crystallised": false, "density_g_cm3": 7.609, "optical_permittivity_zz": 5.208, "gap_ev": {"r2scan": 3.342, "hse06": 4.216, "dielectric_dependent_pbe0": 4.488, "dielectric_dependent_pbe0_with_vibrations": 4.151}, "cations": {"Hf": {"anions_around": 6.389, "median_bond_angstrom": 2.139}, "Zr": {"anions_around": 6.444, "median_bond_angstrom": 2.154}}, "largest_force_left_ev_angstrom": 0.05, "structure_from_learned_potential": {"lattice_angstrom": [[10.865, 0.0, 0.0], [0.0, 10.865, 0.0], [0.0, 0.0, 10.865]], "sites_fractional": [["Hf", 0.7573, 0.4499, 0.7225], ["Zr", 0.2123, 0.6667, 0.6008], ["Zr", 0.4965, 0.2992, 0.1296], ["O", 0.266, 0.3792, 0.8696], ["Zr", 0.8009, 0.4268, 0.1421], ["O", 0.7647, 0.2975, 0.6183], ["N", 0.4717, 0.9297, 0.2508], ["Zr", 0.9648, 0.6402, 0.3865], ["O", 0.2418, 0.9715, 0.047], ["O", 0.2275, 0.1359, 0.3407], ["O", 0.5229, 0.3114, 0.9375], ["Hf", 0.5773, 0.0581, 0.3736], ["O", 0.6936, 0.0788, 0.7429], ["N", 0.3703, 0.5916, 0.6942], ["N", 0.8302, 0.089, 0.9597], ["Hf", 0.8018, 0.1196, 0.5905], ["O", 0.9309, 0.0894, 0.7298], ["Zr", 0.4688, 0.5146, 0.5343], ["Hf", 0.957, 0.214, 0.8719], ["Hf", 0.7801, 0.3635, 0.4311], ["O", 0.4928, 0.9193, 0.4884], ["Zr", 0.0031, 0.6966, 0.1007], ["O", 0.278, 0.845, 0.5677], ["O", 0.3583, 0.4399, 0.1351], ["O", 0.3097, 0.6286, 0.4459], ["O", 0.5222, 0.8431, 0.7081], ["O", 0.9907, 0.2563, 0.0531], ["Zr", 0.413, 0.7498, 0.8241], ["Hf", 0.6614, 0.1732, 0.9031], ["O", 0.0963, 0.4825, 0.0134], ["Zr", 0.0329, 0.4203, 0.5861], ["Zr", 0.6645, 0.6192, 0.3268], ["Hf", 0.729, 0.6684, 0.9586], ["O", 0.2364, 0.8796, 0.3161], ["O", 0.3654, 0.5847, 0.9328], ["N", 0.86, 0.5826, 0.0557], ["Hf", 0.3909, 0.9992, 0.643], ["Hf", 0.3393, 0.2437, 0.4539], ["O", 0.7808, 0.7514, 0.416], ["Hf", 0.8538, 0.936, 0.84], ["O", 0.9432, 0.7895, 0.254], ["N", 0.8273, 0.5173, 0.3079], ["Hf", 0.3855, 0.7959, 0.3849], ["O", 0.0481, 0.3158, 0.7409], ["O", 0.8155, 0.6126, 0.8053], ["O", 0.3288, 0.9307, 0.8275], ["O", 0.9504, 0.019, 0.4934], ["Zr", 0.6423, 0.8154, 0.5647], ["Zr", 0.2265, 0.2375, 0.7182], ["O", 0.1468, 0.3513, 0.2414], ["O", 0.6061, 0.4713, 0.163], ["N", 0.5378, 0.0608, 0.0026], ["O", 0.4729, 0.7846, 0.0016], ["O", 0.4722, 0.192, 0.2857], ["Zr", 0.185, 0.5588, 0.8731], ["O", 0.3783, 0.6602, 0.2371], ["O", 0.1107, 0.524, 0.4523], ["Zr", 0.0549, 0.2215, 0.3463], ["Hf", 0.5933, 0.9071, 0.1021], ["N", 0.0794, 0.5697, 0.7114], ["N", 0.0325, 0.7606, 0.5229], ["O", 0.3747, 0.4109, 0.3906], ["O", 0.7887, 0.8258, 0.6886], ["N", 0.8684, 0.5239, 0.5673], ["O", 0.3983, 0.1489, 0.7732], ["O", 0.6953, 0.2552, 0.1014], ["O", 0.3262, 0.2014, 0.0863], ["Zr", 0.3025, 0.0138, 0.2187], ["N", 0.7279, 0.9943, 0.2272], ["Hf", 0.9324, 0.6939, 0.674], ["Hf", 0.8381, 0.1326, 0.1456], ["O", 0.1633, 0.2905, 0.5083], ["Hf", 0.0887, 0.9383, 0.5917], ["N", 0.0231, 0.868, 0.7552], ["Hf", 0.2504, 0.5175, 0.2937], ["O", 0.3579, 0.3466, 0.6304], ["O", 0.1597, 0.7113, 0.0026], ["O", 0.227, 0.7387, 0.7933], ["Zr", 0.1736, 0.3192, 0.0472], ["O", 0.1569, 0.1647, 0.8948], ["O", 0.8749, 0.2901, 0.2598], ["Zr", 0.4505, 0.4471, 0.81], ["O", 0.4693, 0.1332, 0.5233], ["O", 0.7195, 0.8506, 0.9496], ["O", 0.635, 0.7091, 0.1539], ["N", 0.5465, 0.6835, 0.4651], ["O", 0.5862, 0.5664, 0.917], ["O", 0.942, 0.2738, 0.4859], ["N", 0.2209, 0.0761, 0.6176], ["Hf", 0.3623, 0.0828, 0.9396], ["O", 0.9687, 0.8556, 0.9883], ["O", 0.7186, 0.9729, 0.4879], ["Hf", 0.8606, 0.9259, 0.349], ["O", 0.9745, 0.0662, 0.259], ["O", 0.0959, 0.6143, 0.243], ["N", 0.5838, 0.4641, 0.6806], ["Zr", 0.145, 0.8692, 0.9069], ["O", 0.6177, 0.4538, 0.4199], ["O", 0.7096, 0.1891, 0.4188], ["Zr", 0.4711, 0.6059, 0.0878], ["O", 0.7969, 0.3228, 0.8623]]}, "structure_after_r2scan": {"lattice_angstrom": [[10.858, -0.188, 0.076], [-0.188, 10.913, -0.224], [0.076, -0.224, 10.812]], "sites_fractional": [["Hf", 0.754, 0.4521, 0.7249], ["Zr", 0.21, 0.6687, 0.6001], ["Zr", 0.4956, 0.3091, 0.1376], ["O", 0.2691, 0.3809, 0.8668], ["Zr", 0.8535, 0.4111, 0.1302], ["O", 0.7468, 0.2986, 0.6183], ["N", 0.4704, 0.9289, 0.2476], ["Zr", 0.9629, 0.6375, 0.3856], ["O", 0.245, 0.9772, 0.0444], ["O", 0.225, 0.1367, 0.3407], ["O", 0.5193, 0.3048, 0.9425], ["Hf", 0.5767, 0.0556, 0.3734], ["O", 0.6857, 0.0888, 0.7389], ["N", 0.3611, 0.5844, 0.6916], ["N", 0.8291, 0.0911, 0.9605], ["Hf", 0.8022, 0.1259, 0.5893], ["O", 0.9263, 0.0888, 0.7271], ["Zr", 0.4666, 0.519, 0.532], ["Hf", 0.9582, 0.2171, 0.8705], ["Hf", 0.7799, 0.3628, 0.4305], ["O", 0.4981, 0.9155, 0.4869], ["Zr", 0.0111, 0.6961, 0.102], ["O", 0.2785, 0.8463, 0.5651], ["O", 0.3394, 0.4412, 0.1271], ["O", 0.3108, 0.6283, 0.4457], ["O", 0.5237, 0.8391, 0.7028], ["O", 0.9775, 0.2776, 0.0546], ["Zr", 0.414, 0.7538, 0.8207], ["Hf", 0.6646, 0.1764, 0.903], ["O", 0.0973, 0.4836, 0.0117], ["Zr", 0.0324, 0.4201, 0.5895], ["Zr", 0.6645, 0.6034, 0.3163], ["Hf", 0.7296, 0.6625, 0.9731], ["O", 0.237, 0.8855, 0.3191], ["O", 0.3689, 0.5885, 0.9253], ["N", 0.8628, 0.5831, 0.0623], ["Hf", 0.3903, 0.0001, 0.642], ["Hf", 0.3423, 0.2439, 0.4523], ["O", 0.7848, 0.7479, 0.413], ["Hf", 0.8562, 0.931, 0.8444], ["O", 0.9526, 0.7884, 0.2574], ["N", 0.8308, 0.507, 0.3047], ["Hf", 0.3814, 0.7978, 0.3805], ["O", 0.0512, 0.3194, 0.743], ["O", 0.8155, 0.6161, 0.8115], ["O", 0.335, 0.9335, 0.8262], ["O", 0.9601, 0.0196, 0.4837], ["Zr", 0.6452, 0.8136, 0.5572], ["Zr", 0.2272, 0.2403, 0.7163], ["O", 0.1416, 0.3449, 0.244], ["O", 0.5682, 0.4817, 0.1824], ["N", 0.542, 0.0603, 0.0025], ["O", 0.4736, 0.7838, 0.9988], ["O", 0.4722, 0.1885, 0.2846], ["Zr", 0.1865, 0.5578, 0.8677], ["O", 0.3579, 0.6653, 0.2316], ["O", 0.108, 0.5195, 0.4524], ["Zr", 0.0519, 0.213, 0.3549], ["Hf", 0.593, 0.9077, 0.0967], ["N", 0.0739, 0.5726, 0.7134], ["N", 0.036, 0.755, 0.5271], ["O", 0.3724, 0.41, 0.3854], ["O", 0.7885, 0.8241, 0.6878], ["N", 0.8666, 0.5202, 0.5699], ["O", 0.3957, 0.1526, 0.7726], ["O", 0.7057, 0.274, 0.1108], ["O", 0.3268, 0.2059, 0.0889], ["Zr", 0.306, 0.016, 0.2186], ["N", 0.7268, 0.9895, 0.2256], ["Hf", 0.9292, 0.6922, 0.676], ["Hf", 0.8316, 0.131, 0.1517], ["O", 0.164, 0.2893, 0.5154], ["Hf", 0.0879, 0.9385, 0.5881], ["N", 0.0255, 0.8733, 0.7561], ["Hf", 0.2444, 0.514, 0.2957], ["O", 0.3671, 0.3398, 0.6274], ["O", 0.1652, 0.714, 0.999], ["O", 0.2281, 0.7398, 0.79], ["Zr", 0.1796, 0.3246, 0.0489], ["O", 0.1461, 0.1756, 0.9021], ["O", 0.8892, 0.2838, 0.2724], ["Zr", 0.4549, 0.4483, 0.8129], ["O", 0.465, 0.1296, 0.5174], ["O", 0.7214, 0.8439, 0.9503], ["O", 0.6318, 0.7083, 0.1517], ["N", 0.547, 0.6795, 0.452], ["O", 0.5904, 0.5492, 0.9333], ["O", 0.9353, 0.2663, 0.5001], ["N", 0.2226, 0.0751, 0.6178], ["Hf", 0.3713, 0.0896, 0.9405], ["O", 0.9705, 0.8504, 0.9888], ["O", 0.7231, 0.9738, 0.4856], ["Hf", 0.8614, 0.924, 0.3437], ["O", 0.9723, 0.0631, 0.2486], ["O", 0.0923, 0.6072, 0.2428], ["N", 0.5842, 0.4849, 0.683], ["Zr", 0.1466, 0.8704, 0.9065], ["O", 0.6201, 0.4476, 0.4242], ["O", 0.7125, 0.1855, 0.4122], ["Zr", 0.461, 0.6093, 0.0895], ["O", 0.7999, 0.3264, 0.8636]]}, "run_times": ["r²SCAN and HSE06 on the channel's crystal in our DFT code (8 atoms): 26 s on 16 vCPUs (Intel Xeon).", "melt, quench and vibrations of the glass with PET-MAD, 6 runs (101 atoms): 2,020 to 2,096 s each on 4 vCPUs (AMD EPYC).", "r²SCAN relaxation of the glass in our DFT code, 6 runs (101 atoms): 279 to 682 s each on 16 vCPUs (AMD EPYC, Intel Xeon).", "levels of the glass in our DFT code, once with HSE06 and twice with dielectric-dependent PBE0, 6 runs (101 atoms): 320 to 596 s each on 16 vCPUs (AMD EPYC, Intel Xeon).", "melt and quench of the insulator on the channel with PET-MAD, 10 runs (215 atoms): 489 to 1,120 s each on 16 vCPUs (AMD EPYC, Intel Xeon).", "r²SCAN relaxation of the stack in our DFT code, 10 runs (215 atoms): 120 to 419 s each on 16 vCPUs (AMD EPYC)."]}